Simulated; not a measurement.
{"formula": "Sb2C4O5F12", "space_group": "C2/c", "property": "orbital make-up of the electronic states", "method": {"name": "r²SCAN+rVV10, with Löwdin's projections of the states", "program": "our DFT code", "known_error": "In our tests on 61 crystals, our DFT code and VASP agreed within 0.05 eV on a centre and 1 point on a share nine times in ten, but another choice of orbitals often changes a share by 10 to 60% of itself, and typically moves a centre by 0.1 eV, or by 0.3 for an early metal's d and 0.7 for a metal's p."}, "notes": ["Our DFT code projects the states on free atoms' orbitals, made orthogonal by Löwdin's method, and our own script averages over energy, so counts and shares are approximate.", "A shell's centre is the mean energy of the middle 80% of its filled states, over all its element's atoms, and its marks are the means around their 10% and 90% points. Its count includes its share of the bonds, so a formally empty shell has one too.", "Energies are from the valence-band top, and states are counted down to −12 eV, or −17 for Sb 5s. A shell may have gaps between its marks, so its centre is a mean and needn't be a level. Weight in a distant band can pull a mark far out, and the centre too.", "The shares of the highest filled and the lowest empty state are means over any states that are degenerate with them. Those within 0.3 eV can differ, since a flatter band nearby can outweigh that state.", "The rest of the states lies in shells that aren't named, such as most elements' outer s, or in no orbital, as between the atoms.", "These states are calculated without spin–orbit coupling, which would split Sb 5p.", "The remaining notes are on the crystal's structure and ground state.", "In a crystal of molecules, the gap in r²SCAN+rVV10 was typically 35 to 45% narrower than by G₀W₀ in our tests."], "caution": "Some of these results are doubtful; see the notes after them.", "structure": {"cell": {"a": 12.261, "b": 13.431, "c": 9.004, "beta": 123.08}, "sites": [["Sb", "8f", 0.0293, 0.1872, 0.4602], ["C", "8f", 0.1755, 0.0614, 0.3371], ["C", "8f", 0.2031, 0.4926, 0.0797], ["O", "4e", 0, 0.2492, 0.25], ["O", "8f", 0.1354, 0.0983, 0.1879], ["O", "8f", 0.1322, 0.0731, 0.4343], ["F", "8f", 0.0539, 0.1065, 0.646], ["F", "8f", 0.0684, 0.2786, 0.0054], ["F", "8f", 0.1007, 0.454, 0.4572], ["F", "8f", 0.189, 0.2518, 0.6082], ["F", "8f", 0.1805, 0.461, 0.1995], ["F", "8f", 0.2199, 0.4163, 0.0015]], "relaxed_in": "r²SCAN+rVV10", "starting_structure": "a measured one from the Crystallography Open Database"}, "values": {"filled_shells": {"Sb 5s": {"electrons_per_atom": 0.7, "centre_eV": -8.06, "lower_mark_eV": -9.3, "upper_mark_eV": -4.9}, "Sb 5p": {"electrons_per_atom": 1.0, "centre_eV": -4.82, "lower_mark_eV": -8.3, "upper_mark_eV": -2.1}, "C 2p": {"electrons_per_atom": 1.7, "centre_eV": -6.55, "lower_mark_eV": -11.0, "upper_mark_eV": -2.3}, "O 2p": {"electrons_per_atom": 4.7, "centre_eV": -2.92, "lower_mark_eV": -7.8, "upper_mark_eV": -0.3}, "F 2p": {"electrons_per_atom": 5.4, "centre_eV": -2.8, "lower_mark_eV": -6.8, "upper_mark_eV": -1.4}}, "shares_within_0.3_eV_of_the_valence_band_top_percent": {"O 2p": 73, "F 2p": 16, "C 2p": 6, "the rest": 5}, "shares_within_0.3_eV_of_the_conduction_band_bottom_percent": {"Sb 5s": 41, "F 2p": 20, "O 2p": 16, "C 2p": 12, "Sb 5p": 2, "the rest": 9}, "shares_of_the_highest_filled_state_percent": {"O 2p": 70, "F 2p": 18, "C 2p": 7, "the rest": 6}, "shares_of_the_lowest_empty_state_percent": {"Sb 5s": 42, "F 2p": 20, "O 2p": 15, "C 2p": 12, "Sb 5p": 1, "the rest": 10}}, "ground_state": {"method": "r²SCAN+rVV10", "program": "our DFT code", "energy_above_hull_meV_per_atom": 175, "magnetic_order": "none"}, "notes_on_the_results": {"notes": ["What a shell has below the lowest energy that is counted, as in the 2s bands of N, O and F, is left out, so its count can be short. That limit may run through a band here, so the marks and centres of C 2p may depend on it.", "The remaining notes are on the crystal's structure and ground state.", "Its volume ends 9% smaller than in the measured structure from which it began. The calculation leaves out thermal and zero-point expansion."]}, "run_times": {"this_property": ["Our DFT code, r²SCAN+rVV10 single point with density of states (46 atoms, 36 k-points, 392-point k-mesh for the density of states): 3.1 min on 16 vCPUs (Intel Xeon)."]}}